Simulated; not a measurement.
{"formula": "SrFeO3", "space_group": "Pm-3m", "property": "magnetocrystalline anisotropy and orbital moments", "method": {"name": "r²SCAN with spin–orbit coupling, by second variation with a local stand-in for r²SCAN's exchange–correlation kernel in the spins' response", "program": "dft", "known_error": "On 20 ferromagnetic metals in our tests, given their measured structures and orders, it had the measured easy direction for 15 and the anisotropy constant within a factor of two for 10, but another order can reverse its sign."}, "notes": ["The finest k-mesh has 686 points, with 45 empty bands and a smearing of 0.1 eV.", "By its cubic symmetry the crystal has no anisotropy of second order.", "The remaining notes are on the crystal's structure and ground state.", "r²SCAN+U can choose the wrong magnetic order, or give one to a crystal that really has none."], "caution": "The crystal's structure or ground state is in some doubt; see the notes after the results.", "structure": {"cell": {"a": 3.85}, "sites": [["Sr", "1a", 0, 0, 0], ["Fe", "1b", 0.5, 0.5, 0.5], ["O", "3c", 0, 0.5, 0.5]], "relaxed_in": "r²SCAN+U (U = 2.5 eV on Fe)", "starting_structure": "a calculated one from the Materials Project"}, "values": {"anisotropy_constant_MJ_per_m3": null}, "ground_state": {"method": "r²SCAN+U", "program": "dft", "energy_above_hull_meV_per_atom": 0, "magnetic_order": "ferromagnetic"}, "notes_on_the_results": {"notes": ["None of the figures below is given as a value, since it is an oxide or a halide that comes out as a metal, which is often false and then spoils the anisotropy.", "Spin–orbit coupling is added to the collinear state by second variation. In r²SCAN the spin moments within atomic spheres are Fe 3.22, O 0.14 μB. This calculation leaves out the U, so its moments and gap differ from the ground state's. The net spin moment gives μ₀M = 0.81 T.", "Orbital moments within atomic spheres, in second variation, with the spins along a, and positive where parallel to the atom's spin: Fe 0.010; O 0.002 μB.", "The remaining notes are on the crystal's structure and ground state.", "The Fe ions lie on a symmetry axis and, by a rough count from the net moment, may have their d level partly filled, and no run started from a Jahn–Teller distortion that alternates from ion to ion. So r²SCAN+U could have missed a gap that needs such a distortion, or an order of the orbitals or charges.", "The crystal comes out as a metal with its U, which suits insulators: a U favours moments, and an order of charges or orbitals that would open a gap can be missed."]}, "run_times": {"this_property": ["r²SCAN single point with force-theorem magnetic anisotropy (5 atoms, 686 k-points, spin-polarised): 8 s on 4 vCPUs (AMD EPYC)."]}}